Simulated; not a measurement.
{"formula": "Li2BeF4", "space_group": "R-3", "property": "relaxed structure and ground state", "method": {"name": "LAK", "program": "VASP 6.6.1", "in_general": "The crystal is relaxed with density functional theory in VASP, a plane-wave PAW code, using LAK, a meta-GGA functional, with spin. DFT starts from a learned potential's guess (PET-MAD or PET-OMat) where that lies near the starting structure, and from the starting structure too where the guess goes far. A few collinear magnetic orders are tried wherever a moment survives, and the relaxation keeps the starting symmetry unless such an order lowers it. All this is at 0 K, for perfectly ordered crystals, without zero-point energy, spin–orbit coupling, a Hubbard U or long-range dispersion forces. VASP gives the energies, forces and stresses, and our own optimiser moves the atoms and the cell, with the stress corrected for the finite cutoff."}, "values": {"volume_Å3_per_atom": 10.62, "density_g_per_cm3": 2.21, "formation_energy_eV_per_atom": -3.384, "band_gap_eV": 8.19, "least_direct_gap_eV": 8.19, "magnetic_order": "none"}, "structure": {"cell": {"a": 13.225, "c": 8.831}, "sites": [["Li", "18f", 0.0178, 0.2083, 0.0848], ["Li", "18f", 0.0208, 0.2144, 0.4179], ["Be", "18f", 0.0163, 0.2127, 0.7502], ["F", "18f", 0.0054, 0.3243, 0.7507], ["F", "18f", 0.0775, 0.2055, 0.8966], ["F", "18f", 0.0833, 0.2104, 0.6055], ["F", "18f", 0.1051, 0.2154, 0.2519]], "relaxed_in": "LAK", "starting_structure": "a measured one from the Crystallography Open Database", "before_relaxation": {"space_group": "R-3", "cell": {"a": 13.29, "c": 8.91}, "sites": [["Li", "18f", 0.0163, 0.2073, 0.0849], ["Li", "18f", 0.0215, 0.2154, 0.4184], ["Be", "18f", 0.0155, 0.2117, 0.7507], ["F", "18f", 0.0059, 0.3232, 0.7514], ["F", "18f", 0.075, 0.2035, 0.8959], ["F", "18f", 0.0818, 0.2092, 0.6077], ["F", "18f", 0.1058, 0.2163, 0.2519]]}}, "measured": ["Measured at an unlisted temperature: a = 13.290 Å and c = 8.910 Å (Burns and Gordon, Acta Crystallographica 20, 135, 1966; COD 2310361). The relaxed volume is 1.9% smaller. In the measured cell, the relaxed fractional coordinates put every atom within 0.04 Å of its measured place."], "notes_on_the_results": {"notes": ["Relaxed Li₂BeF₄: space group R-3, 42 atoms in the primitive cell, 10.62 Å³ per atom, 2.21 g/cm³", "Neighbours: Li1 and Li2 have 4 F at 1.83 to 1.87 Å [LiF₄ tetrahedron, angles 103 to 117°]. Be has 4 F (2 at 1.55 and 2 at 1.56 Å) [BeF₄ tetrahedron]. F1, F2, F3 and F4 have 1 Be at 1.55 to 1.56 Å and 2 Li at 1.83 to 1.87 Å. The shortest Li–Be distance is 2.93 Å, Li–Li 2.94 Å and Be–Be 3.93 Å.", "Formation energy: −3.384 eV per atom, from bcc Li (space group Im-3m), hcp Be (space group P6_3/mmc) and F₂ molecules.", "Magnetism: no moments survive from a start with parallel spins.", "Band gap (LAK): 8.19 eV, direct, at Γ."]}, "run_times": {"this_calculation": ["The learned potential PET-MAD, first guess at the structure, which DFT may not use (42 atoms): 11 s on 4 vCPUs (AMD EPYC).", "VASP, LAK single point, 2 runs (42 atoms): 8.1 min (54 k-points) and 8.3 min (3×3×3 k-mesh, spin-polarised, light settings) on 16 vCPUs (AMD EPYC).", "The learned potential PET-OMat, finite-difference Hessian to precondition DFT's relaxation (42 atoms): 13 s on 4 vCPUs (AMD EPYC).", "VASP, LAK relaxation (42 atoms, 3×3×3 k-mesh, 12 steps): 40 min on 16 vCPUs (AMD EPYC).", "VASP, LAK single point with band energies (42 atoms, 3×3×3 k-mesh, bands at 50 k-points): 20 min on 16 vCPUs (AMD EPYC).", "Together these used 20 vCPU-hours."]}}